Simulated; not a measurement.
{"formula": "Ra3Si6O9N4", "space_group": "P3", "property": "relaxed structure and formation energy", "method": {"name": "r²SCAN", "program": "dft", "known_error": "On oxides and halides in our tests, it missed measured formation enthalpies by 0.07 eV per atom and volumes by 1% on average."}, "notes": ["A learned potential took the relaxation's first steps, and DFT finished it. No distortion of lower symmetry was looked for, except any that an order of spins or orbitals brings, so the crystal may be unstable against one.", "The values with spin–orbit coupling rest on a further run, with no atom moved. All the others leave it out.", "The hull is built from a list of measured and predicted phases of these elements, in the same method. Most of those were relaxed by a learned potential and then loosely by DFT, which in a few left the potential's cell as it was.", "A label such as Ra1 counts that element's sites, in the structure's order.", "The formation energy is relative to bcc Ra, diamond Si, O₂ molecules and N₂ molecules.", "Our list of phases has no other structure of this formula, so none was compared.", "Nearly all the compounds of Ra from which the hull is built are copies of like elements' compounds, so a missing competing phase is likelier than usual.", "Radium has no stable isotope, so this crystal is radioactive.", "The gap in r²SCAN is typically 20 to 30% too narrow, by our tests."], "values": {"formation_energy_eV_per_atom": -2.593, "energy_above_hull_meV_per_atom": 0, "cohesive_energy_eV_per_atom": 6.1, "band_gap_eV": 4.76, "gap_is_direct": false, "least_direct_gap_eV": 5.0, "density_g_per_cm3": 5.39, "volume_Å3_per_atom": 14.65, "magnetic_order": "none", "formation_energy_with_spin_orbit_eV_per_atom": -2.593, "band_gap_with_spin_orbit_eV": 4.76, "least_direct_gap_with_spin_orbit_eV": 4.95, "dimensions_of_bonding": 3, "is_polar": true, "nearest_neighbours_Å": {"Si–O": 1.6, "Si–N": 1.74, "Ra–O": 2.76}, "neighbours": {"Ra1": "6 O (3 at 2.77 and 3 at 2.90 Å) and 1 N at 3.19 Å [4 more N at 3.75 to 3.77 Å]", "Ra2": "6 O (3 at 2.76 and 3 at 2.80 Å) [RaO₆ octahedron, angles 76 to 108°; 3 more O at 3.45 Å]", "Ra3": "6 O (3 at 2.77 and 3 at 2.87 Å) and 3 N at 3.43 Å", "Si1 and Si2": "2 O at 1.60 to 1.65 Å and 2 N at 1.74 to 1.76 Å [SiO₂N₂ tetrahedron, angles 103 to 114°]", "O1 and O3": "1 Si at 1.60 Å and 3 Ra at 2.76 to 2.90 Å", "O2": "2 Si at 1.65 Å (133° apart)", "N1 and N2": "3 Si at 1.74 to 1.76 Å and 1 Ra at 3.19 to 3.43 Å"}, "shortest_distances_of_other_pairs_Å": {"Si–Si": 2.97, "Ra–Si": 3.7}, "lowest_mixture_of_other_formulas": [{"formula": "Ra3Si6O12N2", "space_group": "P-3", "share_of_atoms": 0.523, "formation_energy_eV_per_atom": -2.9, "structure_is_by_analogy": true}, {"formula": "RaSi2O2N2", "space_group": "Pbcn", "share_of_atoms": 0.477, "formation_energy_eV_per_atom": -2.239, "structure_is_by_analogy": true}], "energy_above_that_mixture_meV_per_atom": -9}, "structure": {"cell": {"a": 7.319, "c": 6.946}, "sites": [["Ra", "1a", 0, 0, 0], ["Ra", "1b", "1/3", "2/3", 0.127], ["Ra", "1c", "2/3", "1/3", 0.1969], ["Si", "3d", 0.0411, 0.789, 0.4914], ["Si", "3d", 0.453, 0.0765, 0.6964], ["O", "3d", 0.0143, 0.7272, 0.2681], ["O", "3d", 0.1178, 0.4079, 0.5536], ["O", "3d", 0.4001, 0.023, 0.9193], ["N", "1a", 0, 0, 0.5404], ["N", "3d", 0.4261, 0.2945, 0.6313]], "relaxed_in": "r²SCAN", "before_relaxation": {"source": "a guess, made by putting other elements into another crystal's structure, with its cell estimated from like compounds, by learned potentials and a fit to DFT's volumes", "space_group": "P3", "cell": {"a": 7.368, "c": 6.982}, "sites": [["Ra", "1a", 0, 0, 0], ["Ra", "1b", "1/3", "2/3", 0.0933], ["Ra", "1c", "2/3", "1/3", 0.1845], ["Si", "3d", 0.0434, 0.7896, 0.4869], ["Si", "3d", 0.4543, 0.0798, 0.6914], ["O", "3d", 0.0211, 0.728, 0.2638], ["O", "3d", 0.1188, 0.4067, 0.5586], ["O", "3d", 0.4045, 0.032, 0.9155], ["N", "1a", 0, 0, 0.5322], ["N", "3d", 0.4259, 0.2954, 0.6261]]}}, "notes_on_the_results": {"notes": ["Through its 6 O and 1 N, Ra1 shares edges with 6 Ra, and corners with 9 Si. Through its 6 O, Ra2 shares edges with 6 Ra, and corners with 6 Si. Through its 6 O and 3 N, Ra3 shares edges with 6 Ra and 6 Si, and corners with 3 Si. Through its 2 O and 2 N, each Si shares an edge with 1 Ra, and corners with 3 Ra and 5 Si (Si–N/O–Si 116 to 133°).", "The relaxed crystal is itself among the listed phases, one built by analogy with a form of Ba₃Si₆O₉N₄.", "No moments survive from a start with parallel spins.", "The band gap is indirect, from a point near k = (0.33, 0.33, 0.33) to Γ. The least direct gap lies at Γ. Here k is in the reciprocal axes of the conventional cell."]}, "run_times": {"relaxation_and_ground_state": ["The learned potential PET-MAD, first guess at the structure, which DFT may not use (22 atoms): 10 s on 4 vCPUs (AMD EPYC).", "r²SCAN single point, 2 runs (22 atoms): 17 s (3×3×3 k-mesh) and 1.9 min (36 k-points, spin-polarised) on 4 vCPUs.", "r²SCAN single point (22 atoms, 150 k-points): 18 s on 16 vCPUs (Intel Xeon).", "r²SCAN relaxation (22 atoms, 36 k-points, 9 steps): 2.1 min on 16 vCPUs (Intel Xeon).", "r²SCAN single point with band energies, 2 runs (22 atoms, 4×4×4 k-mesh): 19 s (bands at 49 k-points) and 21 s (bands at 33 k-points) on 16 vCPUs (Intel Xeon).", "r²SCAN+SOC single point with band energies (22 atoms, 3×3×3 k-mesh, bands at 10 k-points): 69 s on 16 vCPUs (Intel Xeon).", "Together these used 78 vCPU-minutes."]}}